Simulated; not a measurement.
{"material": "SrZrO₃/La₀.₅Bi₀.₅InO₃ on KTaO₃(001)", "family": "junctions of perovskite oxides", "design": {"substrate": "KTaO3", "face": "001", "first": "SrZrO3", "second": "La0.5Bi0.5InO3"}, "junction": "SrZrO₃/La₀.₅Bi₀.₅InO₃ on KTaO₃(001)", "structure": "perovskite", "substrate": "KTaO₃", "face": "(001)", "method": {"program": "dft", "version": "0.2.0 for most permittivities and relaxations of superlattices", "settings": "PAW at 520 eV. Each layer is relaxed in r²SCAN as a strained bulk crystal. Its band edges are those of a dielectric-dependent hybrid, which is PBE0 with its share of exact exchange set once to the inverse of the layer's electronic permittivity in r²SCAN. r²SCAN adds the shifts from a finer k-mesh and from spin–orbit coupling. The potentials at the atoms of an r²SCAN superlattice line up the two layers, whose middles are held while the interfaces relax, and the barriers are the mean of its two interfaces'."}, "check_against_measurements": {"summary": "The barrier for holes was compared with five measured junctions (Schafranek et al., 2011; Treske et al., 2015; Baniecki et al., 2017; Kim et al., 2019; Hoffmann et al., 2026), which are too few for a verdict. Two of the five are photoemission values that their authors think 0.3 and 0.4 eV too small, and two more junctions were left out since laboratories disagree. Its mean error was 0.58 eV in a value, more than the measured values' mean size of 0.34 eV, and 0.43 eV in a change between two junctions, which beats predicting no change (0.73 eV) only through one of the five. Two barriers calculated as 1.1 eV were measured as 0.16 and 0.30 eV, and one calculated as −0.54 eV as 0.15 eV. HSE06, which hadn't been chosen beforehand, did better on the same five, with 0.37 eV in a value and 0.16 eV in a change. The barrier for electrons did worse than predicting no change, with a mean error of 1.2 eV on six junctions, whose values were derived from valence offsets and gaps, or from tunnelling fits that their authors call underestimates (Kim et al., 2017 and 2019; Cho et al., 2021). Alloys and the gaps are unchecked.", "properties": {"barrier for holes": {"bar": "missed, with too few cases, an error in a change of 0.43 eV, against a bar of 0.35 and 0.73 for predicting no change, and an error in a value of 0.58 eV, against a bar of 0.17", "least_change_taken_as_resolved": "0.75 eV"}}, "failed": {"barrier for electrons": "an error in a change of 0.83 eV, against a bar of 0.13 and 0.27 for predicting no change"}}, "warnings": "An alloy is one small ordered cell, the interfaces are undoped, and the atoms don't vibrate. Whether a layer could be grown, or would relax its strain, separate or take another structure, is untested. Each bulk layer keeps a centre of inversion, so a ferroelectric is calculated unpolarised. The superlattice's free planes can polarise. In five junctions with a titanate, barring their moves in the plane changed the r²SCAN line-up by up to 0.05 eV. Relaxed in the DFT code's r²SCAN, eleven alloys' lattice constants lay from 0.1% below to 0.8% above the interpolated ones, so an alloy's strains can be out by that much. Two B cations in equal amounts are in rock-salt order, whose gap may be far from a random alloy's. The layers share an AO plane at one interface and a BO₂ plane at the other, and the barriers are the mean of the two. Those planes leave no charge even where the cations' valences differ, so any electron gas is left out.", "definitions": "The barrier for electrons is the second layer's conduction edge less the first's, and that for holes is the first's valence edge less the second's. Of the four methods, the last is the result, and the only one that the check against measurements speaks of. The substrate only sets the lattice in the plane. Strain is positive under tension, against a lattice that in an alloy is interpolated linearly between calculated ones.", "barriers_from_the_first_layer_into_the_second_eV": {"r²SCAN": {"electrons": 0.239, "holes": -0.894}, "HSE06": {"electrons": 0.126, "holes": -1.141}, "dielectric-dependent hybrid": {"electrons": 0.013, "holes": -1.313}, "that hybrid with spin–orbit coupling": {"electrons": -0.594, "holes": -1.286}}, "calculated_alignment": "straddling (type I)", "layers": [{"material": "SrZrO₃", "is_an_ordered_model_of_an_alloy": false, "strains_along_the_cell_vectors_in_the_plane_percent": [-2.91, -2.91], "principal_strains_in_the_plane_percent": [-2.91, -2.91], "strain_along_the_growth_percent": 2.93, "mean_bonds_A": {"Zr–O": 2.08}, "mean_B_O_B_angles_degrees": {"in the plane": 150.8, "across the plane": 175.5}, "electronic_permittivity_r2scan": 4.27, "share_of_exact_exchange": 0.234, "orbitals_of_the_edges_r2scan": {"valence": {"O 2p": 0.988, "Zr 4p": 0.011}, "conduction": {"O 2p": 0.037, "Zr 4d": 0.96}}, "gap_eV": {"r²SCAN": 4.294, "HSE06": 5.346, "dielectric-dependent hybrid": 5.942, "that hybrid with spin–orbit coupling": 5.897}, "structure_before_relaxing_A": {"symbols": ["O", "O", "O", "O", "O", "O", "O", "O", "O", "O", "O", "O", "Zr", "Zr", "Zr", "Zr", "Sr", "Sr", "Sr", "Sr"], "cell": [[5.643, 0.0, 0.0], [0.0, 5.643, 0.0], [0.0, 0.0, 8.366834]], "positions": [[1.269675, 1.551825, -0.209156], [4.091175, 1.269675, 0.209156], [1.551825, 4.373325, -0.209156], [4.373325, 4.091175, 0.209156], [0.28217, 0.0, 2.091708], [2.53933, 2.8215, 2.091708], [1.551825, 1.269675, 4.392573], [4.373325, 1.551825, 3.974261], [1.269675, 4.091175, 4.392573], [4.091175, 4.373325, 3.974261], [-0.28217, 0.0, 6.275125], [3.10367, 2.8215, 6.275125], [0.0, 0.0, 0.0], [2.8215, 2.8215, 0.0], [0.0, 0.0, 4.183417], [2.8215, 2.8215, 4.183417], [2.8215, 0.0, 2.091708], [0.0, 2.8215, 2.091708], [2.8215, 0.0, 6.275125], [0.0, 2.8215, 6.275125]]}, "structure_after_relaxing_A": {"symbols": ["O", "O", "O", "O", "O", "O", "O", "O", "O", "O", "O", "O", "Zr", "Zr", "Zr", "Zr", "Sr", "Sr", "Sr", "Sr"], "cell": [[5.643, 0.0, 0.0], [0.0, 5.643, 0.0], [0.0, -0.013541, 8.460577]], "positions": [[1.044748, 1.763244, 8.408936], [3.866248, 1.044715, 0.051641], [1.776752, 4.584744, 8.408936], [4.598252, 3.866215, 0.051641], [0.083104, -0.003385, 2.115144], [2.738396, 2.818115, 2.115144], [1.776752, 1.037945, 4.28193], [4.598252, 1.770014, 4.178648], [1.044748, 3.859445, 4.28193], [3.866248, 4.591514, 4.178648], [5.559896, -0.010156, 6.345433], [2.904604, 2.811344, 6.345433], [-0.0, -0.0, -0.0], [2.8215, 2.8215, 0.0], [0.0, -0.00677, 4.230289], [2.8215, 2.81473, 4.230289], [2.802171, -0.003385, 2.115144], [0.019329, 2.818115, 2.115144], [2.840829, -0.010156, 6.345433], [-0.019329, 2.811344, 6.345433]]}}, {"material": "La₀.₅Bi₀.₅InO₃", "is_an_ordered_model_of_an_alloy": true, "strains_along_the_cell_vectors_in_the_plane_percent": [-2.96, -2.96], "principal_strains_in_the_plane_percent": [-2.96, -2.96], "strain_along_the_growth_percent": 3.86, "mean_bonds_A": {"In–O": 2.159}, "mean_B_O_B_angles_degrees": {"in the plane": 140.6, "across the plane": 145.2}, "electronic_permittivity_r2scan": 5.09, "share_of_exact_exchange": 0.196, "orbitals_of_the_edges_r2scan": {"valence": {"O 2s": 0.007, "O 2p": 0.818, "In 5p": 0.009, "In 4d": 0.005, "La 5d": 0.012, "Bi 6s": 0.141}, "conduction": {"O 2s": 0.11, "O 2p": 0.135, "In 5s": 0.101, "In 5p": 0.07, "La 5d": 0.131, "Bi 6p": 0.438}}, "gap_eV": {"r²SCAN": 3.639, "HSE06": 4.331, "dielectric-dependent hybrid": 4.642, "that hybrid with spin–orbit coupling": 4.017}, "structure_before_relaxing_A": {"symbols": ["O", "O", "O", "O", "O", "O", "O", "O", "O", "O", "O", "O", "In", "In", "In", "In", "La", "Bi", "La", "Bi"], "cell": [[5.643, 0.0, 0.0], [0.0, 5.643, 0.0], [0.0, 0.0, 8.373498]], "positions": [[1.269675, 1.551825, -0.209329], [4.091175, 1.269675, 0.209329], [1.551825, 4.373325, -0.209329], [4.373325, 4.091175, 0.209329], [0.282162, 0.0, 2.093374], [2.539338, 2.8215, 2.093374], [1.269675, 1.551825, 4.396077], [4.091175, 1.269675, 3.97742], [1.551825, 4.373325, 4.396077], [4.373325, 4.091175, 3.97742], [-0.282162, 0.0, 6.280123], [3.103662, 2.8215, 6.280123], [0.0, 0.0, 0.0], [2.8215, 2.8215, 0.0], [0.0, 0.0, 4.186749], [2.8215, 2.8215, 4.186749], [2.8215, 0.0, 2.093374], [0.0, 2.8215, 2.093374], [2.8215, 0.0, 6.280123], [0.0, 2.8215, 6.280123]]}, "structure_after_relaxing_A": {"symbols": ["O", "O", "O", "O", "O", "O", "O", "O", "O", "O", "O", "O", "In", "In", "In", "In", "La", "Bi", "La", "Bi"], "cell": [[5.643, 0.0, 0.0], [0.0, 5.643, 0.0], [0.0, 0.0, 8.541627]], "positions": [[1.07827, 1.735313, 7.941653], [3.850655, 1.055717, 0.422632], [1.792345, 4.587283, 8.118994], [4.56473, 3.907687, 0.599974], [0.579454, 0.207183, 2.135407], [2.120999, 3.005043, 2.135407], [1.07827, 1.735313, 4.870787], [3.850655, 1.055717, 3.848181], [1.792345, 4.587283, 4.693446], [4.56473, 3.907687, 3.670839], [5.063546, -0.207183, 6.40622], [3.522001, 2.637957, 6.40622], [0.0, 0.0, -0.0], [2.8215, 2.8215, -0.0], [0.0, 0.0, 4.270813], [2.8215, 2.8215, 4.270813], [2.884794, -0.242934, 2.135407], [-0.078966, 2.609679, 2.135407], [2.758206, 0.242934, 6.40622], [0.078966, 3.033321, 6.40622]]}}], "superlattice": {"thicknesses_A": {"La₀.₅Bi₀.₅InO₃": 23.5, "SrZrO₃": 27.5}, "atoms_held": [1, 3, 6, 8, 11, 14, 17, 20, 23, 26, 29, 31, 34, 36, 39, 42, 45, 48, 51, 53, 56, 59, 63, 66, 70, 73, 76, 79, 82, 85, 89, 92, 95, 98, 102, 105, 108, 111, 115, 118], "structure_before_relaxing_A": {"symbols": ["O", "O", "O", "O", "O", "O", "O", "O", "O", "O", "O", "O", "O", "O", "O", "O", "O", "O", "O", "O", "O", "O", "O", "O", "O", "O", "O", "O", "O", "O", "O", "O", "O", "In", "In", "In", "In", "In", "In", "In", "In", "In", "In", "In", "La", "La", "La", "Bi", "Bi", "Bi", "La", "La", "Bi", "Bi", "Bi", "O", "O", "O", "O", "O", "O", "O", "O", "O", "O", "O", "O", "O", "O", "O", "O", "O", "O", "O", "O", "O", "O", "O", "O", "O", "O", "O", "O", "O", "O", "O", "O", "O", "O", "O", "O", "O", "O", "O", "Zr", "Zr", "Zr", "Zr", "Zr", "Zr", "Zr", "Zr", "Zr", "Zr", "Zr", "Zr", "Zr", "Sr", "Sr", "Sr", "Sr", "Sr", "Sr", "Sr", "Sr", "Sr", "Sr", "Sr", "Sr", "Sr"], "cell": [[5.643, 0.0, 0.0], [0.0, 5.643, 0.0], [0.0, -0.044008, 50.98635]], "positions": [[1.07827, 1.691305, 50.386376], [1.07827, 1.735313, 7.941653], [1.07827, 1.735313, 16.48328], [3.850655, 1.055717, 8.964259], [3.850655, 1.055717, 17.505886], [1.792345, 4.543275, 50.563717], [1.792345, 4.587283, 8.118994], [1.792345, 4.587283, 16.660621], [4.56473, 3.907687, 9.141601], [4.56473, 3.907687, 17.683228], [0.579454, 0.207183, 2.135407], [0.579454, 0.207183, 10.677034], [0.579454, 0.207183, 19.218661], [2.120999, 3.005043, 2.135407], [2.120999, 3.005043, 10.677034], [2.120999, 3.005043, 19.218661], [1.07827, 1.735313, 4.870787], [1.07827, 1.735313, 13.412414], [1.07827, 1.735313, 21.954041], [3.850655, 1.055717, 3.848181], [3.850655, 1.055717, 12.389808], [3.850655, 1.055717, 20.931435], [1.792345, 4.587283, 4.693446], [1.792345, 4.587283, 13.235073], [1.792345, 4.587283, 21.7767], [4.56473, 3.907687, 3.670839], [4.56473, 3.907687, 12.212466], [4.56473, 3.907687, 20.754093], [5.063546, 5.435817, 6.40622], [5.063546, 5.435817, 14.947847], [3.522001, 2.637957, 6.40622], [3.522001, 2.637957, 14.947847], [3.522001, 2.637957, 23.489474], [-0.0, -0.0, 0.0], [-0.0, -0.0, 8.541627], [-0.0, -0.0, 17.083254], [2.8215, 2.8215, 8.541627], [2.8215, 2.8215, 17.083254], [-0.0, -0.0, 4.270813], [-0.0, -0.0, 12.81244], [-0.0, -0.0, 21.354067], [2.8215, 2.8215, 4.270813], [2.8215, 2.8215, 12.81244], [2.8215, 2.8215, 21.354067], [2.884794, 5.400066, 2.135407], [2.884794, 5.400066, 10.677034], [2.884794, 5.400066, 19.218661], [5.564034, 2.609679, 2.135407], [5.564034, 2.609679, 10.677034], [5.564034, 2.609679, 19.218661], [2.758206, 0.242934, 6.40622], [2.758206, 0.242934, 14.947847], [0.078966, 3.033321, 6.40622], [0.078966, 3.033321, 14.947847], [0.078966, 3.033321, 23.489474], [1.044748, 1.7734, 25.552977], [1.044748, 1.759859, 34.013554], [1.044748, 1.746318, 42.474131], [3.866248, 1.04133, 25.656259], [3.866248, 1.027789, 34.116836], [3.866248, 1.014248, 42.577413], [3.866248, 1.044715, 0.051641], [1.776752, 4.5949, 25.552977], [1.776752, 4.581359, 34.013554], [1.776752, 4.567818, 42.474131], [4.598252, 3.86283, 25.656259], [4.598252, 3.849289, 34.116836], [4.598252, 3.835748, 42.577413], [4.598252, 3.866215, 0.051641], [0.083104, -0.00677, 27.719762], [0.083104, -0.020311, 36.180339], [0.083104, -0.033852, 44.640916], [2.738396, 2.81473, 27.719762], [2.738396, 2.801189, 36.180339], [2.738396, 2.787648, 44.640916], [1.776752, 1.03456, 29.886548], [1.776752, 1.021019, 38.347125], [1.776752, 1.007478, 46.807702], [4.598252, 1.766629, 29.783266], [4.598252, 1.753088, 38.243843], [4.598252, 1.739547, 46.70442], [1.044748, 3.85606, 29.886548], [1.044748, 3.842519, 38.347125], [1.044748, 3.828978, 46.807702], [3.866248, 4.588129, 29.783266], [3.866248, 4.574588, 38.243843], [3.866248, 4.561047, 46.70442], [5.559896, -0.0, 23.489474], [5.559896, -0.013541, 31.950051], [5.559896, -0.027082, 40.410628], [5.559896, -0.040623, 48.871205], [2.904604, 2.807959, 31.950051], [2.904604, 2.794418, 40.410628], [2.904604, 2.780877, 48.871205], [-0.0, -0.003385, 25.604618], [-0.0, -0.016926, 34.065195], [-0.0, -0.030467, 42.525772], [2.8215, 2.818115, 25.604618], [2.8215, 2.804574, 34.065195], [2.8215, 2.791033, 42.525772], [2.8215, 2.8215, -0.0], [-0.0, -0.010155, 29.834907], [-0.0, -0.023696, 38.295484], [-0.0, -0.037237, 46.756061], [2.8215, 2.811345, 29.834907], [2.8215, 2.797804, 38.295484], [2.8215, 2.784263, 46.756061], [2.802171, -0.00677, 27.719762], [2.802171, -0.020311, 36.180339], [2.802171, -0.033852, 44.640916], [0.019329, 2.81473, 27.719762], [0.019329, 2.801189, 36.180339], [0.019329, 2.787648, 44.640916], [2.840829, -0.0, 23.489474], [2.840829, -0.013541, 31.950051], [2.840829, -0.027082, 40.410628], [2.840829, -0.040623, 48.871205], [5.623671, 2.807959, 31.950051], [5.623671, 2.794418, 40.410628], [5.623671, 2.780877, 48.871205]]}, "structure_after_relaxing_A": {"symbols": ["O", "O", "O", "O", "O", "O", "O", "O", "O", "O", "O", "O", "O", "O", "O", "O", "O", "O", "O", "O", "O", "O", "O", "O", "O", "O", "O", "O", "O", "O", "O", "O", "O", "In", "In", "In", "In", "In", "In", "In", "In", "In", "In", "In", "La", "La", "La", "Bi", "Bi", "Bi", "La", "La", "Bi", "Bi", "Bi", "O", "O", "O", "O", "O", "O", "O", "O", "O", "O", "O", "O", "O", "O", "O", "O", "O", "O", "O", "O", "O", "O", "O", "O", "O", "O", "O", "O", "O", "O", "O", "O", "O", "O", "O", "O", "O", "O", "O", "Zr", "Zr", "Zr", "Zr", "Zr", "Zr", "Zr", "Zr", "Zr", "Zr", "Zr", "Zr", "Zr", "Sr", "Sr", "Sr", "Sr", "Sr", "Sr", "Sr", "Sr", "Sr", "Sr", "Sr", "Sr", "Sr"], "cell": [[5.643, 0.0, 0.0], [0.0, 5.643, 0.0], [0.0, -0.044008, 50.98635]], "positions": [[0.985999, 1.805469, 50.787406], [1.07827, 1.735313, 7.941653], [1.072901, 1.732653, 16.485345], [3.850655, 1.055717, 8.964259], [3.834737, 1.047912, 17.507885], [1.833764, 4.570496, 50.786173], [1.792345, 4.587283, 8.118994], [1.789594, 4.590509, 16.66723], [4.56473, 3.907687, 9.141601], [4.557166, 3.904444, 17.710466], [0.541439, 0.245501, 2.170045], [0.579454, 0.207183, 10.677034], [0.551669, 0.208027, 19.229678], [2.199418, 2.971217, 2.113396], [2.120999, 3.005043, 10.677034], [2.094298, 3.013906, 19.220713], [1.093356, 1.732634, 4.867262], [1.07827, 1.735313, 13.412414], [0.977617, 1.756871, 21.878678], [3.852575, 1.057229, 3.855912], [3.850655, 1.055717, 12.389808], [3.763557, 1.016291, 20.981692], [1.803134, 4.592843, 4.665061], [1.792345, 4.587283, 13.235073], [1.579658, 4.440295, 21.907586], [4.548423, 3.925103, 3.621026], [4.56473, 3.907687, 12.212466], [4.491821, 3.911934, 20.802256], [5.063993, 5.437948, 6.410386], [5.063546, 5.435817, 14.947847], [3.530792, 2.635974, 6.410739], [3.522001, 2.637957, 14.947847], [3.42436, 2.766503, 23.520216], [0.019118, -0.020997, 0.014556], [0.0, 0.0, 8.541627], [-0.009519, -0.002156, 17.087499], [2.8215, 2.8215, 8.541627], [2.816326, 2.821493, 17.088383], [-0.010807, -0.013975, 4.284177], [0.0, 0.0, 12.81244], [-0.048932, 0.010783, 21.365272], [2.850764, 2.828886, 4.273289], [2.8215, 2.8215, 12.81244], [2.769008, 2.808852, 21.384], [2.891328, 5.406737, 2.153138], [2.884794, 5.400066, 10.677034], [2.866586, 5.401429, 19.21009], [5.624042, 2.560669, 2.039128], [5.564034, 2.609679, 10.677034], [5.556725, 2.613992, 19.269024], [2.756473, 0.241969, 6.396988], [2.758206, 0.242934, 14.947847], [0.089385, 3.020332, 6.398428], [0.078966, 3.033321, 14.947847], [0.074456, 3.101838, 23.41666], [1.127954, 1.766369, 25.184928], [1.044748, 1.759859, 34.013554], [1.040066, 1.750129, 42.460064], [3.917846, 1.131102, 25.870801], [3.866248, 1.027789, 34.116836], [3.865815, 1.019725, 42.584634], [3.860603, 1.113951, 0.368565], [1.739141, 4.585888, 25.419556], [1.776752, 4.581359, 34.013554], [1.774012, 4.568512, 42.468545], [4.555406, 3.971194, 25.960328], [4.598252, 3.849289, 34.116836], [4.588103, 3.842838, 42.593519], [4.494349, 3.907052, 0.475701], [0.274611, 0.129351, 27.715492], [0.083104, -0.020311, 36.180339], [0.123365, -0.032213, 44.643269], [2.566943, 2.792532, 27.708366], [2.738396, 2.801189, 36.180339], [2.688341, 2.758171, 44.643051], [1.799442, 1.029579, 29.981558], [1.776752, 1.021019, 38.347125], [1.742762, 1.045105, 46.880468], [4.583137, 1.743377, 29.76145], [4.598252, 1.753088, 38.243843], [4.594089, 1.752828, 46.649991], [1.0565, 3.859882, 29.926079], [1.044748, 3.842519, 38.347125], [1.06887, 3.859471, 46.847322], [3.924108, 4.545083, 29.679432], [3.866248, 4.574588, 38.243843], [3.853523, 4.563562, 46.628245], [5.182368, -0.185272, 23.557344], [5.523411, -0.016084, 31.946872], [5.559896, -0.027082, 40.410628], [5.380385, -0.102695, 48.845759], [2.941439, 2.854626, 31.946838], [2.904604, 2.794418, 40.410628], [3.058102, 2.758409, 48.893858], [-0.028596, 0.052097, 25.583985], [0.0, -0.016926, 34.065195], [-0.001537, -0.025407, 42.531733], [2.884979, 2.880157, 25.601645], [2.8215, 2.804574, 34.065195], [2.816208, 2.79359, 42.521341], [2.746798, 2.80944, -0.02077], [0.030192, -0.003731, 29.821914], [0.0, -0.023696, 38.295484], [-0.021794, -0.026812, 46.77719], [2.81645, 2.804587, 29.82695], [2.8215, 2.797804, 38.295484], [2.825506, 2.79297, 46.741839], [2.809237, -0.015911, 27.726884], [2.802171, -0.020311, 36.180339], [2.778385, -0.011053, 44.634329], [0.033735, 2.798026, 27.768586], [0.019329, 2.801189, 36.180339], [0.026673, 2.806217, 44.63591], [2.743145, 0.24134, 23.470992], [2.871524, -0.043228, 31.955403], [2.840829, -0.027082, 40.410628], [2.848636, -0.01707, 48.849674], [5.619011, 2.801075, 31.95025], [5.623671, 2.794418, 40.410628], [5.600143, 2.825353, 48.826894]]}}, "run_times": ["r²SCAN relaxation of a strained layer in the DFT code, 4 runs (20 atoms): 37 to 57 s each on 16 vCPUs (AMD EPYC, Intel Xeon).", "r²SCAN bands and permittivity of a strained layer in the DFT code, 2 runs (20 atoms): 78 to 112 s each on 16 vCPUs (AMD EPYC, Intel Xeon).", "r²SCAN, HSE06, dielectric-dependent hybrid and spin–orbit levels of a strained layer in the DFT code, 2 runs (20 atoms): 118 to 145 s each on 16 vCPUs (AMD EPYC).", "r²SCAN relaxation of the superlattice (120 atoms): 314 s on 16 vCPUs (AMD EPYC)."]}